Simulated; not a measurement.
{"material": "monolayer ZrSe₂ on MoSi₂(110)", "family": "contacts to monolayer semiconductors", "design": {"channel": "ZrSe2", "contact": "MoSi2", "face": null}, "system": "monolayer ZrSe₂ on MoSi₂(110)", "channel": "ZrSe₂", "contact": "MoSi₂", "contact_structure": "C11b", "contact_face": "(110)", "method": "One unstrained sheet on a slab of the contact, relaxed in r²SCAN+rVV10 by our DFT code, with 0.1 eV of Gaussian smearing, from a structure that the learned potential PET-MAD had chosen and relaxed. The free sheet's HSE06 band edges, with spin–orbit shifts from r²SCAN in VASP, are placed by the electrostatic potential at the sheet's innermost atoms. The values are the cells' weighted mean.", "check_against_measurements": {"summary": "Against published spectra of 18 monolayers on clean conductors (such as those of Bruix et al.), hole barriers were 0.20 eV off (root mean square, and 0.64 at worst), and the change from one channel to another 0.13 eV off, while three monolayer transistors' electron barriers (Xing et al. and Liu et al.) were 0.16 to 0.63 eV under the calculated ones. The change from one contact to another is much less sure: in those spectra it was 0.23 eV off, no better than predicting no change (0.20), and in devices, mostly of thicker flakes that were calculated as one sheet, it was 0.34 eV off against 0.42, a gain that rests on one laboratory's series, with only 5 of 14 large calculated changes measured at half their size or more. One more measured contact gave no result, as its relaxation didn't settle. A later comparison, with one spectrum each of MoSSe, WSSe, PtTe₂, phosphorene, arsenene and PbI₂ (such as that of Sakano et al.), was worse: their hole barriers were 0.38 eV off (0.73 for phosphorene), and a change of channel 0.41 eV, against 0.73 for predicting none. Beyond those, only the dichalcogenides of Mo and W, PtSe₂, InSe and GaSe were compared. The other properties, the metallic compounds and most of the other contacts weren't.", "properties": {"electron barrier": {"bar": "missed, with an error of 0.23 eV in a change of contact in spectra, against 0.20 for predicting no change, though it met the bar in devices and, over all the spectra, for a change of channel", "least_change_taken_as_resolved": "0.45 eV"}, "hole barrier": {"bar": "missed, with an error of 0.23 eV in a change of contact in spectra, against 0.20 for predicting no change, though it met the bar in devices and, over all the spectra, for a change of channel", "least_change_taken_as_resolved": "0.45 eV"}}, "failed": {"a barrier's change between two contacts, against spectra": "an error in a change of 0.23 eV, against a bar of 0.40 and 0.20 for predicting no change, though it beat that against devices"}}, "limits": "This is an ideal, clean and static contact to an undoped sheet, unlike a metal that is evaporated straight onto one. The free sheet's edges are moved rigidly, which leaves out the contact's screening of the gap and the mixing of their states. Barriers read from transistors can be far lower. Only pure Fe, Co and Ni have spin, and no charge density wave is looked for, though a contact's free top layer can relax into one. The sheet can shift one thin slab's work function by up to about 0.3 eV.", "caution": "Some of these results are doubtful; see the notes after them.", "definitions": "The electron barrier is the sheet's conduction edge less the Fermi level, and the hole barrier the Fermi level less its valence edge. The spacing is between the two facing planes of atoms. The work of separation parts the two without letting either relax.", "free_sheet": {"structure": "1T", "lattice_A": [3.792, 3.792], "ionisation_energy_eV": 6.015, "electron_affinity_eV": 4.972}, "values": {"electron_barrier_eV": 0.304, "hole_barrier_eV": 0.739, "work_function_of_slab_underside_eV": 4.097, "vacuum_level_change_on_adding_sheet_eV": 0.97, "rigid_work_of_separation_J_per_m2": 0.904, "spacing_between_outer_planes_A": 2.711}, "cells": [{"contact_thickness": "4 planes", "contact_strains": [-0.0289, -0.0313], "area_A2": 49.82, "weight": 0.5, "values": {"electron_barrier_eV": 0.309, "hole_barrier_eV": 0.733, "work_function_of_slab_underside_eV": 4.111, "vacuum_level_change_on_adding_sheet_eV": 0.963, "rigid_work_of_separation_J_per_m2": 0.88, "spacing_between_outer_planes_A": 2.716}, "largest_force_eV_per_A": 0.022, "structure_from_learned_potential": {"cell_A": [[7.585, 0.0, 0.0], [-3.792, 6.568, 0.0], [0.0, 0.0, 26.694]], "symbols": ["Zr", "Se", "Se", "Zr", "Se", "Se", "Zr", "Se", "Se", "Zr", "Se", "Se", "Mo", "Mo", "Mo", "Si", "Si", "Si", "Si", "Si", "Si", "Mo", "Mo", "Mo", "Si", "Si", "Si", "Si", "Si", "Si", "Mo", "Mo", "Mo", "Si", "Si", "Si", "Si", "Si", "Si", "Mo", "Mo", "Mo", "Si", "Si", "Si", "Si", "Si", "Si"], "positions_A": [[3.134, 3.371, 18.138], [3.171, 5.564, 19.683], [5.045, 4.451, 16.603], [1.262, 6.631, 18.134], [1.238, 8.817, 19.679], [3.195, 7.613, 16.475], [6.94, 3.31, 18.121], [6.97, 5.509, 19.678], [8.744, 4.459, 16.47], [5.09, 6.643, 18.141], [5.05, 8.825, 19.694], [7.028, 7.814, 16.467], [-0.019, 0.04, 13.808], [3.772, 2.161, 13.806], [0.036, 4.382, 13.808], [5.065, 4.364, 13.934], [1.27, 6.565, 13.797], [1.27, 2.187, 13.798], [6.294, 2.236, 13.842], [2.57, 4.403, 13.82], [2.497, -0.024, 13.813], [1.896, 5.474, 11.565], [1.896, 1.095, 11.565], [-1.896, 3.284, 11.565], [3.168, 3.272, 11.581], [-0.625, 5.461, 11.581], [-0.625, 1.082, 11.581], [4.417, 1.107, 11.581], [0.625, 3.297, 11.581], [-3.168, 5.486, 11.581], [0.0, 4.379, 9.296], [0.0, 0.0, 9.296], [3.792, 2.19, 9.296], [1.271, 2.177, 9.273], [5.064, 4.366, 9.273], [1.271, 6.556, 9.273], [2.521, 0.012, 9.273], [6.313, 2.202, 9.273], [2.521, 4.392, 9.273], [-1.896, 3.284, 7.085], [1.896, 5.474, 7.085], [1.896, 1.095, 7.085], [-0.625, 1.082, 7.0], [3.168, 3.272, 7.0], [-0.625, 5.461, 7.0], [-3.168, 5.486, 7.0], [4.417, 1.107, 7.0], [0.625, 3.297, 7.0]]}, "structure_after_dft": {"cell_A": [[7.585, 0.0, 0.0], [-3.792, 6.568, 0.0], [0.0, 0.0, 26.694]], "symbols": ["Zr", "Se", "Se", "Zr", "Se", "Se", "Zr", "Se", "Se", "Zr", "Se", "Se", "Mo", "Mo", "Mo", "Si", "Si", "Si", "Si", "Si", "Si", "Mo", "Mo", "Mo", "Si", "Si", "Si", "Si", "Si", "Si", "Mo", "Mo", "Mo", "Si", "Si", "Si", "Si", "Si", "Si", "Mo", "Mo", "Mo", "Si", "Si", "Si", "Si", "Si", "Si"], "positions_A": [[3.11, 3.362, 18.152], [3.158, 5.536, 19.704], [5.044, 4.433, 16.644], [1.255, 6.61, 18.162], [1.228, 8.799, 19.704], [3.193, 7.589, 16.502], [6.927, 3.277, 18.169], [6.955, 5.5, 19.704], [8.712, 4.425, 16.501], [5.092, 6.637, 18.166], [5.05, 8.805, 19.726], [7.027, 7.797, 16.502], [-0.026, 0.044, 13.802], [3.768, 2.149, 13.803], [0.048, 4.387, 13.801], [5.073, 4.35, 14.038], [1.268, 6.568, 13.754], [1.267, 2.187, 13.766], [6.294, 2.242, 13.834], [2.579, 4.399, 13.798], [2.485, -0.033, 13.791], [1.896, 5.474, 11.54], [1.896, 1.095, 11.54], [-1.896, 3.284, 11.54], [3.168, 3.272, 11.574], [-0.625, 5.461, 11.574], [-0.625, 1.082, 11.574], [4.417, 1.107, 11.574], [0.625, 3.297, 11.574], [-3.168, 5.486, 11.574], [0.0, 4.379, 9.287], [0.0, 0.0, 9.287], [3.792, 2.19, 9.287], [1.271, 2.177, 9.259], [5.064, 4.366, 9.259], [1.271, 6.556, 9.259], [2.521, 0.012, 9.259], [6.313, 2.202, 9.259], [2.521, 4.392, 9.259], [-1.896, 3.284, 7.056], [1.896, 5.474, 7.056], [1.896, 1.095, 7.056], [-0.625, 1.082, 7.007], [3.168, 3.272, 7.007], [-0.625, 5.461, 7.007], [-3.168, 5.486, 7.007], [4.417, 1.107, 7.007], [0.625, 3.297, 7.007]]}}, {"contact_thickness": "5 planes", "contact_strains": [-0.0289, -0.0313], "area_A2": 49.82, "weight": 0.5, "values": {"electron_barrier_eV": 0.298, "hole_barrier_eV": 0.744, "work_function_of_slab_underside_eV": 4.083, "vacuum_level_change_on_adding_sheet_eV": 0.977, "rigid_work_of_separation_J_per_m2": 0.928, "spacing_between_outer_planes_A": 2.707}, "largest_force_eV_per_A": 0.01, "structure_from_learned_potential": {"cell_A": [[7.585, 0.0, 0.0], [-3.792, 6.568, 0.0], [0.0, 0.0, 28.995]], "symbols": ["Zr", "Se", "Se", "Zr", "Se", "Se", "Zr", "Se", "Se", "Zr", "Se", "Se", "Mo", "Mo", "Mo", "Si", "Si", "Si", "Si", "Si", "Si", "Mo", "Mo", "Mo", "Si", "Si", "Si", "Si", "Si", "Si", "Mo", "Mo", "Mo", "Si", "Si", "Si", "Si", "Si", "Si", "Mo", "Mo", "Mo", "Si", "Si", "Si", "Si", "Si", "Si", "Mo", "Mo", "Mo", "Si", "Si", "Si", "Si", "Si", "Si"], "positions_A": [[3.135, 3.392, 20.441], [3.172, 5.586, 21.982], [5.045, 4.472, 18.903], [1.262, 6.65, 20.432], [1.239, 8.836, 21.98], [3.193, 7.633, 18.776], [6.941, 3.329, 20.422], [6.969, 5.53, 21.976], [8.745, 4.475, 18.771], [5.09, 6.665, 20.437], [5.051, 8.844, 21.995], [7.033, 7.839, 18.763], [-0.019, 0.04, 16.096], [3.772, 2.161, 16.096], [0.036, 4.382, 16.097], [5.066, 4.361, 16.243], [1.271, 6.564, 16.097], [1.27, 2.185, 16.097], [6.293, 2.237, 16.142], [2.57, 4.403, 16.12], [2.496, -0.024, 16.112], [1.896, 5.474, 13.849], [1.896, 1.095, 13.849], [-1.896, 3.284, 13.849], [3.168, 3.272, 13.877], [-0.625, 5.461, 13.877], [-0.625, 1.082, 13.877], [4.417, 1.107, 13.877], [0.625, 3.297, 13.877], [-3.168, 5.486, 13.877], [0.0, 4.379, 11.584], [0.0, 0.0, 11.584], [3.792, 2.19, 11.584], [1.271, 2.177, 11.575], [5.064, 4.366, 11.575], [1.271, 6.556, 11.575], [2.521, 0.012, 11.575], [6.313, 2.202, 11.575], [2.521, 4.392, 11.575], [-1.896, 3.284, 9.314], [1.896, 5.474, 9.314], [1.896, 1.095, 9.314], [-0.625, 1.082, 9.283], [3.168, 3.272, 9.283], [-0.625, 5.461, 9.283], [-3.168, 5.486, 9.283], [4.417, 1.107, 9.283], [0.625, 3.297, 9.283], [3.792, 2.19, 7.097], [0.0, 4.379, 7.097], [0.0, 0.0, 7.097], [1.271, 6.556, 7.0], [1.271, 2.177, 7.0], [5.064, 4.366, 7.0], [2.521, 4.392, 7.0], [2.521, 0.012, 7.0], [-1.271, 2.202, 7.0]]}, "structure_after_dft": {"cell_A": [[7.585, 0.0, 0.0], [-3.792, 6.568, 0.0], [0.0, 0.0, 28.995]], "symbols": ["Zr", "Se", "Se", "Zr", "Se", "Se", "Zr", "Se", "Se", "Zr", "Se", "Se", "Mo", "Mo", "Mo", "Si", "Si", "Si", "Si", "Si", "Si", "Mo", "Mo", "Mo", "Si", "Si", "Si", "Si", "Si", "Si", "Mo", "Mo", "Mo", "Si", "Si", "Si", "Si", "Si", "Si", "Mo", "Mo", "Mo", "Si", "Si", "Si", "Si", "Si", "Si", "Mo", "Mo", "Mo", "Si", "Si", "Si", "Si", "Si", "Si"], "positions_A": [[3.102, 3.36, 20.438], [3.156, 5.533, 21.991], [5.04, 4.43, 18.932], [1.25, 6.606, 20.451], [1.224, 8.796, 21.99], [3.191, 7.584, 18.789], [6.923, 3.269, 20.454], [6.952, 5.496, 21.991], [8.707, 4.425, 18.786], [5.089, 6.634, 20.454], [5.046, 8.803, 22.013], [7.026, 7.796, 18.786], [-0.026, 0.044, 16.096], [3.767, 2.149, 16.097], [0.049, 4.388, 16.096], [5.07, 4.354, 16.333], [1.267, 6.57, 16.05], [1.265, 2.188, 16.062], [6.294, 2.242, 16.128], [2.58, 4.398, 16.095], [2.486, -0.035, 16.092], [1.896, 5.474, 13.838], [1.896, 1.095, 13.838], [-1.896, 3.284, 13.838], [3.168, 3.272, 13.866], [-0.625, 5.461, 13.866], [-0.625, 1.082, 13.866], [4.417, 1.107, 13.866], [0.625, 3.297, 13.866], [-3.168, 5.486, 13.866], [0.0, 4.379, 11.566], [0.0, 0.0, 11.566], [3.792, 2.19, 11.566], [1.271, 2.177, 11.57], [5.064, 4.366, 11.57], [1.271, 6.556, 11.57], [2.521, 0.012, 11.57], [6.313, 2.202, 11.57], [2.521, 4.392, 11.57], [-1.896, 3.284, 9.297], [1.896, 5.474, 9.297], [1.896, 1.095, 9.297], [-0.625, 1.082, 9.272], [3.168, 3.272, 9.272], [-0.625, 5.461, 9.272], [-3.168, 5.486, 9.272], [4.417, 1.107, 9.272], [0.625, 3.297, 9.272], [3.792, 2.19, 7.072], [0.0, 4.379, 7.072], [0.0, 0.0, 7.072], [1.271, 6.556, 7.016], [1.271, 2.177, 7.016], [5.064, 4.366, 7.016], [2.521, 4.392, 7.016], [2.521, 0.012, 7.016], [-1.271, 2.202, 7.016]]}}], "notes_on_the_results": {"known_limit": "For monolayer ZrSe₂ on MoSi₂(110), the barriers depend on where in the sheet its HSE06 edges are lined up. If r²SCAN+rVV10's potential is read at the face that is away from the contact, in place of the innermost atoms, the electron barrier is about 0.23 eV lower, and the hole barrier as much higher, which is 22% of the sheet's gap. Which reading is the better is untested here, so that is an uncertainty, and not a correction. Both come from the same runs of our DFT code, and differ because the contact doesn't shift the potential evenly through the sheet."}, "run_times": ["starting structure from the learned potential PET-MAD, 2 runs (48 to 57 atoms): 43 to 55 s each on 16 vCPUs (AMD EPYC).", "r²SCAN+rVV10 relaxation in our DFT code, 2 runs (48 to 57 atoms): 200 to 205 s each on 16 vCPUs (AMD EPYC).", "r²SCAN+rVV10 single point in our DFT code, 2 runs (48 to 57 atoms): 139 to 162 s each on 16 vCPUs (AMD EPYC).", "r²SCAN+rVV10 single points on the whole and its two parts in our DFT code, 2 runs (48 to 57 atoms): 70 to 115 s each on 16 vCPUs (AMD EPYC, Intel Xeon)."]}